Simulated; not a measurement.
{"formula": "Tl4SrMn3F12", "space_group": "Im-3m", "property": "effective masses", "method": {"name": "r²SCAN+U without spin–orbit coupling or phonons, as the bare bands' conductivity masses, averaged over each edge's carriers at 300 K", "program": "The DFT code and BoltzTraP2 26.3.1"}, "notes": ["The distance to the next band is the least at one k-point, among the states within 0.1 eV of the edge.", "Spin–orbit coupling on its heavy atoms can change the masses markedly.", "The moments are held in their order, which a real crystal may have lost at 300 K. Another order, even of nearly the same energy, can halve or double a heavy mass.", "The calculated cell is nearly 8 copies of a smaller one. That folds the bands, so the next band can be the same one, brought from another wavevector.", "These masses can depend strongly on the U, and with the same U two codes differed by a quarter in one of our tests. Real carriers in such a crystal may hop as small polarons, which are left out.", "The remaining notes are on the crystal's structure and ground state.", "In our tests on five chlorides and bromides, the gap in r²SCAN with a U was up to 1.5 eV too narrow. We have tested no fluoride, whose gap may be several eV too narrow.", "With spin–orbit coupling a gap in r²SCAN+U is usually too narrow, so it needn't be nearer the real one than the gap without.", "r²SCAN+U can choose the wrong magnetic order, or give one to a crystal that really has none."], "caution": "Some of these results are doubtful; see the notes after them.", "values": {"electron_mass_mₑ": 0.57, "electron_density_of_states_mass_mₑ": 0.55, "effective_density_of_conduction_states_at_300_K_per_cm3": 1e+19, "distance_to_the_next_conduction_band_of_its_spin_eV": 0.14, "hole_mass_mₑ": 5.0, "hole_density_of_states_mass_mₑ": 11, "effective_density_of_valence_states_at_300_K_per_cm3": 8.9e+20, "distance_to_the_next_valence_band_of_its_spin_eV": 0.0}, "structure": {"cell": {"a": 8.719}, "sites": [["Tl", "8c", 0.25, 0.25, 0.25], ["Sr", "2a", 0, 0, 0], ["Mn", "6b", 0, 0.5, 0.5], ["F", "12d", 0.25, 0, 0.5], ["F", "12e", 0.2666, 0, 0]], "relaxed_in": "r²SCAN+U (U = 1.7 eV on Mn)", "starting_structure": "a calculated one from the Alexandria database"}, "ground_state": {"method": "r²SCAN+U", "program": "dft", "energy_above_hull_meV_per_atom": 44, "magnetic_order": "antiferromagnetic"}, "notes_on_the_results": {"notes": ["Three bands of one spin meet at the valence top.", "The remaining notes are on the crystal's structure and ground state.", "The ground state's band edges weren't searched for again with spin–orbit coupling, so its gap with that may be too wide."], "on_the_method": {"known_error": "We have no test on magnets or on bands as narrow as its holes', whose masses depend strongly on the functional and the U, and whose real carriers often hop as small polarons."}}, "run_times": {"this_property": ["r²SCAN+U single point with band energies, 5 runs (40 atoms, 54 k-points, spin-polarised): from 31 s (bands at 10 k-points) to 9.1 min (bands at 320 k-points) on 16 vCPUs, summing to 20 min.", "BoltzTraP2, band interpolation and Boltzmann transport (40 atoms, 12 bands, 84 irreducible k-points): 5 s on 4 vCPUs (AMD EPYC).", "Together these used 5.5 vCPU-hours."]}}